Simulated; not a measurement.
{"formula": "Cm2Ta2O7Cl2", "space_group": "C2/m", "property": "relaxed structure and formation energy", "method": {"name": "r²SCAN", "program": "dft", "known_error": "On compounds of Pa to Cm in our tests, with or without rVV10, it missed over 50 measured formation enthalpies by 0.07 to 0.08 eV per atom and 147 volumes by 2.2% on average."}, "notes": ["DFT took every step of the relaxation. No distortion of lower symmetry was looked for, except any that an order of spins or orbitals brings, so the crystal may be unstable against one.", "The values with spin–orbit coupling rest on a further run, with no atom moved and the spins started along c. All the others leave it out. With Pa to Cm we haven't tested the coupling's effect on the formation energy against measurement, and it can differ much between functionals and between programs.", "The hull is built from a list of measured and predicted phases of these elements, in the same method. Most of those were relaxed by a learned potential and then loosely by DFT, which in a few left the potential's cell as it was.", "In our tests the cohesive energies of 22 transition metals missed by 0.4 eV per atom on average, and a compound carries its elements' errors in proportion.", "In our tests the cohesive energies of Th to Cm missed by up to 1 eV per atom.", "The density takes Cm's mass number as 247.", "A label such as O1 counts that element's sites, in the structure's order.", "Our list of phases has no other structure of this formula, so none was compared.", "Nearly all the compounds of Cm from which the hull is built are copies of like elements' compounds, so a missing competing phase is likelier than usual.", "Curium has no stable isotope, so this crystal is radioactive.", "Its gap is called direct or indirect in the zone of the magnetic cell, which is twice as large as the crystal's primitive cell and folds its bands.", "In a wide-gap oxide of Ti, V, Nb, Ta, Mo or W, the gap in r²SCAN is typically 0 to 15% below the measured edge of absorption, by our tests.", "With spin–orbit coupling a gap in r²SCAN is usually too narrow, so it needn't be nearer the real one than the gap without.", "r²SCAN can choose the wrong magnetic order, or give one to a crystal that really has none."], "structure": {"cell": {"a": 15.392, "b": 3.913, "c": 6.881, "beta": 113.73}, "sites": [["Cm", "4i", 0.3068, 0, 0.3351], ["Ta", "4i", 0.0346, 0, 0.2991], ["O", "2a", 0, 0, 0], ["O", "4i", 0.0811, 0, 0.6539], ["O", "4i", 0.1755, 0, 0.4321], ["O", "4i", 0.4537, 0, 0.6616], ["Cl", "4i", 0.3214, 0, 0.9337]], "relaxed_in": "r²SCAN", "before_relaxation": {"source": "a guess, made by putting other elements into another crystal's structure, with its cell estimated from like compounds, by learned potentials and a fit to DFT's volumes", "space_group": "C2/m", "cell": {"a": 15.358, "b": 3.91, "c": 6.91, "beta": 114}, "sites": [["Cm", "4i", 0.3067, 0, 0.3368], ["Ta", "4i", 0.035, 0, 0.3003], ["O", "2a", 0, 0, 0], ["O", "4i", 0.0821, 0, 0.6544], ["O", "4i", 0.1763, 0, 0.4331], ["O", "4i", 0.4533, 0, 0.6601], ["Cl", "4i", 0.3199, 0, 0.9343]]}}, "values": {"formation_energy_eV_per_atom": -3.205, "energy_above_hull_meV_per_atom": 0, "cohesive_energy_eV_per_atom": 6.74, "band_gap_eV": 3.23, "gap_is_direct": false, "least_direct_gap_eV": 3.28, "density_g_per_cm3": 9.09, "volume_Å3_per_atom": 14.59, "magnetic_order": "antiferromagnetic", "kind_of_order_is_decided_in_this_method": true, "net_moment_μB_per_formula_unit": 0.0, "formation_energy_with_spin_orbit_eV_per_atom": -3.189, "band_gap_with_spin_orbit_eV": 2.72, "dimensions_of_bonding": 3, "is_polar": false, "nearest_neighbours_Å": {"Ta–O": 1.91, "Cm–O": 2.37, "Cm–Cl": 2.86}, "neighbours": {"Cm": "6 O at 2.37 to 2.59 Å and 3 Cl at 2.86 Å", "Ta": "6 O (5 at 1.91 to 1.99 and 1 at 2.25 Å) [TaO₆ octahedron, uneven bonds, angles 72 to 108°]", "O1": "2 Ta at 1.91 Å (180° apart)", "O2": "2 Ta at 1.93 and 2.25 Å (106° apart) and 2 Cm at 2.59 Å", "O3": "1 Ta at 1.99 Å and 3 Cm (1 at 2.37 and 2 at 2.47 Å)", "O4": "2 Ta at 1.97 Å (165° apart) and 1 Cm at 2.46 Å", "Cl": "3 Cm at 2.86 Å"}, "shortest_distances_of_other_pairs_Å": {"Ta–Ta": 3.34, "Cm–Ta": 3.34, "Cm–Cm": 3.9}, "lowest_mixture_of_other_formulas": [{"formula": "CmTa3O9", "space_group": "P2_1/m", "share_of_atoms": 0.667, "formation_energy_eV_per_atom": -3.259, "structure_is_by_analogy": true}, {"formula": "CmOCl", "space_group": "P4/nmm", "share_of_atoms": 0.231, "formation_energy_eV_per_atom": -3.267, "structure_is_by_analogy": true}, {"formula": "CmCl3", "space_group": "P6_3/m", "share_of_atoms": 0.103, "formation_energy_eV_per_atom": -2.553}], "energy_above_that_mixture_meV_per_atom": -17}, "notes_on_the_results": {"notes": ["Through its 6 O and 3 Cl, Cm shares faces with 2 Cm and 2 Ta, edges with 4 Cm, and corners with 3 Ta. Through its 6 O, Ta shares faces with 2 Cm, an edge with 1 Ta, and corners with 3 Cm and 3 Ta (Ta–O–Ta 165 to 180°).", "The formation energy is relative to antiferromagnetic distorted double hcp Cm, bcc Ta, O₂ molecules and Cl₂ molecules.", "The relaxed crystal is itself among the listed phases, one built by analogy with a form of Sm₂Ta₂O₇Cl₂."]}, "run_times": {"relaxation_and_ground_state": ["r²SCAN single point, 9 runs (spin-polarised): from 32 s (13 atoms, 48 k-points) to 69 s (26 atoms, 24 k-points, light settings) on 4 vCPUs (Intel Xeon), summing to 6.5 min.", "r²SCAN single point, 11 runs (spin-polarised): from 10 s (26 atoms, 36 k-points, light settings) to 75 s (26 atoms, 120 k-points) on 16 vCPUs (Intel Xeon), summing to 4.5 min.", "r²SCAN relaxation (13 atoms, 48 k-points, spin-polarised, 9 steps): 61 s on 16 vCPUs (Intel Xeon).", "r²SCAN single point with band energies, 4 runs (26 atoms, spin-polarised): from 63 s (18 k-points, bands at 14 k-points) to 3.6 min (120 k-points, bands at 124 k-points) on 16 vCPUs (Intel Xeon), summing to 8.5 min.", "r²SCAN+SOC single point with band energies, 2 runs (26 atoms, 18 k-points): 4.1 min (bands at 14 k-points) and 59 min (with a search for the band edges over many further k-points) on 16 vCPUs (Intel Xeon).", "Together these used 21 vCPU-hours."]}}